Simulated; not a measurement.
{"formula": "Zn2SiO5", "space_group": "Imm2", "property": "lattice thermal conductivity", "of": {"temperature_K": 600}, "method": {"name": "the phonons' Boltzmann equation with three-phonon, four-phonon and isotope scattering, and wave-like tunnelling between branches, on forces from r²SCAN", "program": "The DFT code, phono3py 4.13 and FourPhonon 1.3, with our own scripts for the force constants", "known_error": "In our test of r²SCAN near 300 K on 7 crystals with such strongly damped phonons, it was typically a factor of 1.4 from the measured value, and mostly too low."}, "notes": ["The crystal is taken as perfectly ordered, and any mixing of its elements on one kind of site, as in a solid solution, would usually lower the conductivity, and greatly if their masses differ widely.", "The conductivity is a mean over directions, for the perfect lattice as it is at 0 K, whether or not that survives to this temperature.", "The force constants were fitted to the forces in 86 randomly displaced supercells, with Born charges found by perturbation theory with r²SCAN.", "The strongest bonds set the cubic forces' share, which says little of a loosely held atom.", "The carriers' medians are weighted by the heat that each mode carries, and that of the free path needn't be the product of the other two. These medians follow whichever modes still carry the heat, so more scattering can raise them.", "Branches are counted from the lowest at each wavevector.", "The phonons' mesh has 450 wavevectors, and a listed mode's share of the heat is that of all its equivalent wavevectors together. The modes nearest Γ also stand for the longer waves that the mesh misses, so their shares, and those of the lowest frequencies, depend on the mesh. The four-phonon rates are sampled at random, so the lifetime and share of a mode that is scattered mostly that way can be far off.", "Tunnelling between branches is in the conductivity, and is left out of the shares of the heat and of the medians.", "The grains' walls are taken to scatter every phonon. The values by axis within one grain have the bulk crystal's tunnelling.", "An element's sites are numbered in the order in which the structure lists them.", "Wavevectors q are in the reciprocal axes of the conventional cell. After ≡ comes the shortest equivalent one.", "The remaining notes are on the crystal's structure and ground state.", "The gap in r²SCAN is typically 20 to 30% too narrow, by our tests."], "caution": "Some of these results are doubtful; see the notes after them.", "values": {"conductivity_W_per_m_K": 3.1, "conductivity_by_axis_W_per_m_K": {"a": 3.3, "b": 2.7, "c": 3.4}, "isotopically_pure_conductivity_W_per_m_K": 3.1, "conductivity_in_100_nm_grains_W_per_m_K": 2.2, "conductivity_by_axis_within_one_100_nm_grain_W_per_m_K": {"a": 2.3, "b": 2.1, "c": 2.3}, "frequency_below_which_heat_is_carried_in_100_nm_grains_cm-1": {"50%": 55, "90%": 119}, "percent_of_heat_by_the_lowest_three_branches_in_100_nm_grains": 80, "lattice_thermal_diffusivity_mm2_per_s": 1.1, "isochoric_heat_capacity_MJ_per_m3_K": 2.72, "heat_carriers": {"median_free_path_nm": 38, "median_speed_km_per_s": 2.9, "median_lifetime_ps": 10, "percent_of_heat_capacity_that_carries_half_the_heat": 0.4}, "frequency_below_which_heat_is_carried_cm-1": {"50%": 48, "90%": 99}, "percent_of_heat_by_frequency_cm-1": {"0 to 40": 35, "40 to 60": 32, "60 to 80": 15, "80 to 100": 8, "100 to 120": 3, "120 to 140": 1, "140 to 160": 1, "over 160": 4}, "percent_of_heat_by_branch": {"1": 32, "2": 36, "3": 18, "4": 4, "5": 3, "6": 1, "7 to 48": 7}, "modes_that_carry_the_most_heat": [{"branch": 2, "at": "q = (0, 0, 1/9)", "equivalent_wavevectors": 2, "frequency_cm-1": 23, "speed_km_per_s": 3.1, "lifetime_ps": 68, "percent_of_heat": 3.8}, {"branch": 2, "at": "q = (1/5, 1/5, 1/9)", "equivalent_wavevectors": 8, "frequency_cm-1": 42, "speed_km_per_s": 3.2, "lifetime_ps": 18, "percent_of_heat": 3.5}, {"branch": 2, "at": "q = (1/5, 0, 1/9)", "equivalent_wavevectors": 4, "frequency_cm-1": 35, "speed_km_per_s": 3.2, "lifetime_ps": 31, "percent_of_heat": 3.4}, {"branch": 2, "at": "q = (1/5, 0, 0)", "equivalent_wavevectors": 2, "frequency_cm-1": 29, "speed_km_per_s": 3.3, "lifetime_ps": 44, "percent_of_heat": 3.4}, {"branch": 3, "at": "q = (0, 0, 1/9)", "equivalent_wavevectors": 2, "frequency_cm-1": 46, "speed_km_per_s": 6.0, "lifetime_ps": 16, "percent_of_heat": 3.3}, {"branch": 2, "at": "q = (0, 1/5, 1/9)", "equivalent_wavevectors": 4, "frequency_cm-1": 35, "speed_km_per_s": 3.6, "lifetime_ps": 26, "percent_of_heat": 3.2}, {"branch": 1, "at": "q = (0, 1/5, 1/9)", "equivalent_wavevectors": 4, "frequency_cm-1": 29, "speed_km_per_s": 2.9, "lifetime_ps": 38, "percent_of_heat": 3.1}, {"branch": 1, "at": "q = (1/5, 1/5, 1/9)", "equivalent_wavevectors": 8, "frequency_cm-1": 34, "speed_km_per_s": 2.6, "lifetime_ps": 22, "percent_of_heat": 2.9}], "heat_capacity_weighted_anharmonic_linewidth_percent_of_frequency": 6.0, "that_linewidth_without_four_phonon_scattering_percent": 3.5, "cubic_forces_at_classical_thermal_displacements_percent_of_harmonic": 22, "four_phonon_percent_of_heat_carrying_phonons_scattering": 29, "tunnelling_percent_of_conductivity": 14}, "structure": {"cell": {"a": 7.686, "b": 11.125, "c": 5.078}, "sites": [["Zn", "8e", 0.2222, 0.1541, 0], ["Si", "4d", 0, 0.1376, 0.488], ["O", "2a", 0, 0, 0.3782], ["O", "2b", 0, 0.5, 0.629], ["O", "4c", 0.3471, 0, 0.9613], ["O", "4d", 0, 0.1431, 0.8072], ["O", "8e", 0.1733, 0.1996, 0.3665]], "relaxed_in": "r²SCAN", "starting_structure": "a calculated one from the Alexandria database"}, "ground_state": {"method": "r²SCAN", "program": "dft", "energy_above_hull_meV_per_atom": 115, "magnetic_order": "none"}, "notes_on_the_results": {"notes": ["The conductivity would be 42% higher without four-phonon scattering, and unchanged in the relaxation-time approximation.", "Our own correction for the longest sound waves, which phono3py's mesh samples poorly, gives 16% of the conductivity.", "Tunnelling isn't calculated again for the mean values without four-phonon scattering, with one isotope of each element and in grains, but is held at 0.45 W/(m K).", "By the fitted force constants, the lowest optical mode at Γ is 103 cm⁻¹, with 58% of its kinetic energy on Zn and 40% on O (15% on O3 and 14% on O5); and the lowest mode of the waves that double the cell, at the zone-boundary point q = (0, 0, 1) ≡ (0, 1, 0), is 52 cm⁻¹, moving the atoms mostly along c, with 68% of its kinetic energy on Zn and 23% on O (14% on O5).", "At 600 K its phonons are strongly damped. Heat then also shifts their frequencies, which is left out, and can change the value by a third or more.", "A separate calculation of its harmonic spectrum, by frozen waves, found no imaginary mode at its own wavevectors."]}, "run_times": {"this_property": ["Drawing of randomly displaced supercells: 3 s on 4 vCPUs (AMD EPYC).", "r²SCAN single point, 56 runs: from 9 s (80 atoms, 4 k-points) to 30 s (80 atoms, 6 k-points) on 16 vCPUs, summing to 11 min.", "r²SCAN single point, 34 runs: from 14 s (48 atoms, 6 k-points) to 30 s (48 atoms, 2×2×2 k-mesh) on 4 vCPUs (AMD EPYC), summing to 13 min.", "r²SCAN DFPT permittivity and Born charges with their ground state (16 atoms, 72 k-points, further k-points of its own for the field's response): 15 s on 16 vCPUs (AMD EPYC).", "phono3py and FourPhonon, phonon Boltzmann transport with three-phonon scattering and randomly sampled four-phonon processes, after a fit of force constants to given forces (16 atoms, 450 three-phonon q-points): 3.2 min on 16 vCPUs (Intel Xeon).", "Together these used 4.8 vCPU-hours."]}}